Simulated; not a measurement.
{"formula": "CsK2NbO4", "space_group": "I-42m", "property": "effective masses", "method": {"name": "r²SCAN without spin–orbit coupling or phonons, as the bare bands' conductivity masses, averaged over each edge's carriers at 300 K", "program": "The DFT code and BoltzTraP2 26.3.1", "known_error": "We have no test on bands as narrow as its holes', whose masses depend strongly on the functional, and whose real carriers often hop as small polarons, while in our tests the electrons' masses of 12 semiconductors were 8% off HSE06's."}, "notes": ["A carrier's mass is the harmonic mean over directions.", "The distance to the next band is the least at one k-point, among the states within 0.1 eV of the edge.", "The remaining notes are on the crystal's structure and ground state.", "In a wide-gap oxide of Ti, V, Nb, Ta, Mo or W, the gap in r²SCAN is typically 0 to 15% below the measured edge of absorption, by our tests."], "values": {"electron_mass_mₑ": 0.59, "electron_masses_by_direction_mₑ": {"in the ab plane": 0.57, "along c": 0.62}, "electron_density_of_states_mass_mₑ": 0.58, "effective_density_of_conduction_states_at_300_K_per_cm3": 1.1e+19, "conduction_bottom_at": "Γ", "distance_to_the_next_conduction_band_eV": 1.56, "hole_mass_mₑ": 11, "hole_masses_by_direction_mₑ": {"in the ab plane": 8.5, "along c": 26}, "hole_density_of_states_mass_mₑ": 16, "effective_density_of_valence_states_at_300_K_per_cm3": 1.6e+21, "valence_top_at": "Γ", "distance_to_the_next_valence_band_eV": 0.0}, "structure": {"cell": {"a": 6.531, "c": 8.069}, "sites": [["Cs", "2a", 0, 0, 0], ["K", "4d", 0, 0.5, 0.25], ["Nb", "2b", 0, 0, 0.5], ["O", "8i", 0.1657, 0.1657, 0.3696]], "relaxed_in": "r²SCAN", "starting_structure": "a calculated one from the Alexandria database"}, "ground_state": {"method": "r²SCAN", "program": "dft", "energy_above_hull_meV_per_atom": 2, "magnetic_order": "none"}, "notes_on_the_results": {"notes": ["Two bands meet at the valence top, to within 5 meV."]}, "run_times": {"this_property": ["r²SCAN single point with band energies, 3 runs (8 atoms, 75 k-points): from 9 s (bands at 40 k-points) to 22 s (bands at 147 k-points) on 4 vCPUs (AMD EPYC), summing to 49 s.", "r²SCAN single point with band energies, 2 runs (8 atoms, 75 k-points, bands at 320 k-points): 12 to 18 s each on 16 vCPUs (AMD EPYC).", "BoltzTraP2, band interpolation and Boltzmann transport (8 atoms, 7 bands, 315 irreducible k-points): 6 s on 4 vCPUs (AMD EPYC).", "Together these used 12 vCPU-minutes."]}}